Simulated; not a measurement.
{"formula": "VFe4Ir15", "space_group": "P4/mmm", "property": "Mössbauer parameters", "of": {"nucleus": "193Ir"}, "method": {"name": "r²SCAN", "program": "dft", "known_error": "These runs use the DFT code's usual PAW data, as the ground state did."}, "notes": ["The hyperfine field rests on the calculated magnetic order, leaves out its orbital and dipolar parts, which can be as large, and isn't given as a value. It has hardly been tested at this nucleus, and may be several times off.", "Spin–orbit coupling is left out, which can move the gradients at and beside Ir. In our tests it moved some heavy elements' by next to nothing, and Bi's in Bi₂Se₃ by over half.", "The gradients are those of the magnetic state, whose order, uneven filling of the orbitals or slight distortion can give a site a gradient or an asymmetry that the structure's symmetry forbids.", "A range runs over a site's atoms, which the magnetic state makes differ.", "The remaining notes are on the crystal's structure and ground state.", "r²SCAN puts the magnetic metals Cr, Fe and Co too low in energy beside many of their compounds, so one that has been made can seem unstable, most of all where that element is among its competing phases.", "r²SCAN can give a metal moments that are too large, or that the real one lacks, and can choose the wrong order."], "caution": "Some of these results are doubtful; see the notes after them.", "structure": {"cell": {"a": 3.803, "c": 19.075}, "sites": [["V", "1a", 0, 0, 0], ["Fe", "2g", 0, 0, 0.2015], ["Fe", "2g", 0, 0, 0.4001], ["Ir", "1c", 0.5, 0.5, 0], ["Ir", "2e", 0, 0.5, 0.5], ["Ir", "2h", 0.5, 0.5, 0.1995], ["Ir", "2h", 0.5, 0.5, 0.4002], ["Ir", "4i", 0, 0.5, 0.0985], ["Ir", "4i", 0, 0.5, 0.2998]], "relaxed_in": "r²SCAN", "starting_structure": "a calculated one from the Alexandria database"}, "values": {"sites": {"Ir1": {"isomer_shift_mm_per_s": 0.8, "quadrupole_splitting_mm_per_s": -1.19, "Vzz_1e21_V_per_m2": -7.7, "asymmetry": 0.02, "Vzz_axis": "along c", "contact_hyperfine_field_T": null}, "Ir2": {"isomer_shift_mm_per_s": {"from": 0.37, "to": 0.4}, "quadrupole_splitting_mm_per_s": {"from": -0.97, "to": -0.53}, "Vzz_1e21_V_per_m2": {"from": -6.21, "to": -3.44}, "asymmetry": {"from": 0.04, "to": 0.22}, "Vzz_axis": "at right angles to c", "contact_hyperfine_field_T": null}, "Ir3": {"isomer_shift_mm_per_s": 0.35, "quadrupole_splitting_mm_per_s": -0.64, "Vzz_1e21_V_per_m2": -4.02, "asymmetry": 0.48, "Vzz_axis": "along c", "contact_hyperfine_field_T": null}, "Ir4": {"isomer_shift_mm_per_s": 0.38, "quadrupole_splitting_mm_per_s": -0.9, "Vzz_1e21_V_per_m2": -5.83, "asymmetry": 0.09, "Vzz_axis": "along c", "contact_hyperfine_field_T": null}, "Ir5": {"isomer_shift_mm_per_s": 0.57, "quadrupole_splitting_mm_per_s": -0.86, "Vzz_1e21_V_per_m2": -5.54, "asymmetry": {"from": 0.03, "to": 0.17}, "Vzz_axis": "at right angles to c", "contact_hyperfine_field_T": null}, "Ir6": {"isomer_shift_mm_per_s": {"from": 0.38, "to": 0.41}, "quadrupole_splitting_mm_per_s": {"from": -1.0, "to": -0.91}, "Vzz_1e21_V_per_m2": {"from": -6.41, "to": -5.89}, "asymmetry": {"from": 0.01, "to": 0.24}, "Vzz_axis": "at right angles to c", "contact_hyperfine_field_T": null}}, "mean_isomer_shift_mm_per_s": 0.46}, "ground_state": {"method": "r²SCAN", "program": "dft", "energy_above_hull_meV_per_atom": 21, "magnetic_order": "antiferromagnetic"}, "notes_on_the_results": {"notes": ["The parameters are for atoms at rest. Velocities are for the γ ray of 73 keV. The splitting has the sign of eQVzz, for the ground level's tabulated quadrupole moment Q of +751 mb (Stone, IAEA, INDC(NDS)-0833, 2021). A site's number counts its element's sites in the structure's order.", "At Ir1 the calculation gives a contact hyperfine field of zero.", "At Ir2, a coarser mesh of k-points changes the quadrupole splitting by 0.07 mm/s.", "At Ir2 the calculation gives a contact hyperfine field of zero.", "At Ir3, a coarser mesh of k-points changes the quadrupole splitting by 0.03 mm/s.", "At Ir3 the calculation gives a contact hyperfine field of zero.", "At Ir4 the calculation gives a contact hyperfine field of zero.", "At Ir5, a coarser mesh of k-points changes the quadrupole splitting by 0.07 mm/s.", "At Ir5 the calculation gives a contact hyperfine field of size 0.0 to 9.5 T.", "At Ir6, a coarser mesh of k-points changes the quadrupole splitting by 0.10 mm/s.", "At Ir6 the calculation gives a contact hyperfine field of size 0.0 to 27.1 T.", "By Löwdin's projections in the DFT code, Ir1's d orbitals hold 7.88 electrons, and dxy + dx²−y² − (dxz + dyz)/2 − dz² is +0.04, with z along the axis of Vzz; Ir2's d orbitals hold 7.95 electrons, and dxy + dx²−y² − (dxz + dyz)/2 − dz² is +0.09, with z along the axis of Vzz; Ir6's d orbitals hold 7.96 electrons, and dxy + dx²−y² − (dxz + dyz)/2 − dz² is +0.07, with z along the axis of Vzz. These counts move charge from anions to cations, so they compare only between sites with like neighbours, and to about 0.03 electron. A positive imbalance makes Vzz more positive, but uneven p orbitals, which aren't counted, often outweigh it.", "The isomer shift is against Ir metal, from the density at the nucleus by a straight line that is fitted to the measured shifts of 7 sites. So few sites make the known error itself unsure, and five of them are complex ions, which we calculated in salts of our own choice."]}, "run_times": {"this_property": ["r²SCAN single point with electric field gradients (40 atoms, 180 k-points, spin-polarised): 3.7 min on 16 vCPUs (Intel Xeon).", "r²SCAN single point with electric field gradients on a coarser k-mesh as a check (40 atoms, 108 k-points, spin-polarised): 2.4 min on 16 vCPUs (Intel Xeon).", "r²SCAN single point (40 atoms, 264 k-points, spin-polarised): 9.0 min on 16 vCPUs (Intel Xeon).", "Together these used 4.0 vCPU-hours."]}}